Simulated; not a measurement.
{"formula": "CePO4", "space_group": "P6_222", "property": "electric field gradients and quadrupole couplings", "method": {"name": "r²SCAN+U (U = 1 eV on Ce)", "program": "dft", "known_error": "In our tests on 74 crystals, none a known magnet or with a U, 83 quadrupole couplings lay typically 10% from the measured ones, but small ones can be far off, and in four salts with nearly degenerate d orbitals Fe's Mössbauer splittings were mostly 1.6 to 3 times too large."}, "notes": ["The gradients are for atoms at rest. Vzz is the tensor's principal value of largest size. A coupling is the size of eQVzz/h, for the isotope's tabulated quadrupole moment Q (Stone, IAEA, INDC(NDS)-0833, 2021).", "Spin–orbit coupling is left out, which can move the gradients at and beside Ce. In our tests it moved some heavy elements' by next to nothing, and Bi's in Bi₂Se₃ by over half.", "The gradients are those of the magnetic state, whose order, uneven filling of the orbitals or slight distortion can give a site a gradient or an asymmetry that the structure's symmetry forbids. Where it makes a site's atoms differ, the largest is given. An NQR line leaves out the hyperfine field of that order, which would split it.", "The remaining notes are on the crystal's structure and ground state.", "A real form can lie above another if it is made at high pressure or temperature. DFT can also misrank two forms, as r²SCAN puts rutile above anatase, and hcp Co above bcc.", "In our tests on UO₂, CeO₂ and CeF₃, the gap in r²SCAN+U was about 1 to 3 eV too narrow (against the measured gaps in Chen and Kaltsoyannis, J. Phys. Chem. C 126, 11426, 2022; Lukens et al., Chemical Science, 2023; and Itoh et al., Journal of Luminescence, 2009).", "r²SCAN+U can choose the wrong magnetic order, or give one to a crystal that really has none."], "caution": "The crystal's structure or ground state is in some doubt; see the notes after the results.", "structure": {"cell": {"a": 7.167, "c": 6.445}, "sites": [["Ce", "3c", 0.5, 0, 0], ["P", "3d", 0.5, 0, 0.5], ["O", "12k", 0.1369, 0.4469, 0.3128]], "relaxed_in": "r²SCAN+U (U = 1 eV on Ce)", "starting_structure": "a calculated one from the Materials Project"}, "values": {"sites": {"Ce": {"Vzz_1e21_V_per_m2": null}, "P": {"Vzz_1e21_V_per_m2": -0.72, "asymmetry": 0.15}, "O": {"Vzz_1e21_V_per_m2": 7.64, "asymmetry": 0.21, "Vzz_axis": "towards a neighbouring P", "isotope": "17O", "quadrupole_coupling_size_MHz": 4.73, "highest_NQR_line_MHz": 1.41}}}, "ground_state": {"method": "r²SCAN+U", "program": "dft", "energy_above_hull_meV_per_atom": 30, "magnetic_order": "ferrimagnetic", "kind_of_order_is_decided_in_this_method": false}, "notes_on_the_results": {"notes": ["In 10²¹ V/m², Vzz comes out as −14.2 (asymmetry 0.19) at Ce. That isn't given as a value, since the f shell may be partly filled, and this calculation can't be relied on for which of its orbitals are filled.", "By Löwdin's projections, O's p orbital along the axis of Vzz holds 1.56 electrons, and the two across it 1.76 each on average. These counts move charge from anions to cations, so they compare only between sites with like neighbours, and to about 0.03 electron. In our tests an imbalance of under 0.2 electron followed the gradient poorly.", "The remaining notes are on the crystal's structure and ground state.", "The crystal lies 30 meV per atom above another structure of this formula, a measured one (COD 9001648) in space group P2_1/c.", "The magnetic order is undecided, since the lowest states are too close to rank with confidence.", "The gap depends on the order: in r²SCAN+U and on the same k-points, another state, with opposed spins and no net moment, has a gap that is 0.08 eV wider.", "The electrons with a U may settle in several states, and this is the lowest that a search found in this cell."]}, "run_times": {"this_property": ["r²SCAN+U single point with electric field gradients (18 atoms, 162 k-points, spin-polarised): 65 s on 16 vCPUs (AMD EPYC).", "r²SCAN+U single point (18 atoms, 162 k-points, spin-polarised): 75 s on 16 vCPUs (AMD EPYC).", "Together these used 37 vCPU-minutes."]}}